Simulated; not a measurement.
{"formula": "Mo3CrRh4", "space_group": "I4/mmm", "property": "altermagnetism and spin splitting", "method": {"name": "r²SCAN", "program": "dft", "known_error": "Its classing of a given order agreed with a second analysis for all 137 antiferromagnets in our tests, so it is as sure as the calculated order and structure."}, "notes": ["In the calculated order, spins are opposed in all of the Cr–Cr pairs at 3.84 Å and in none at 5.43 Å. The real crystal's pattern can be another.", "The remaining notes are on the crystal's structure and ground state.", "r²SCAN puts the magnetic metals Cr, Fe and Co too low in energy beside many of their compounds, so one that has been made can seem unstable, most of all where that element is among its competing phases.", "r²SCAN can give a metal moments that are too large, or that the real one lacks, and can choose the wrong order."], "values": {"is_altermagnet": false, "largest_spin_moment_within_a_sphere_μB": 2.29}, "structure": {"cell": {"a": 3.843, "c": 15.366}, "sites": [["Mo", "2a", 0, 0, 0], ["Mo", "4e", 0, 0, 0.2513], ["Cr", "2b", 0, 0, 0.5], ["Rh", "8g", 0, 0.5, 0.1227]], "relaxed_in": "r²SCAN", "starting_structure": "a calculated one from the Alexandria database"}, "ground_state": {"method": "r²SCAN", "program": "dft", "energy_above_hull_meV_per_atom": 52, "magnetic_order": "antiferromagnetic"}, "notes_on_the_results": {"notes": ["It isn't an altermagnet, since a translation takes one spin's atoms to the other's, which makes the two spins' bands the same at every k-point. None of the orders that were searched is one."]}}